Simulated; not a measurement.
{"material": "amorphous Ta₄₈Ti₂₆W₂₆ oxide", "nominal_atomic_percent": {"O": 71.43, "Ta": 13.71, "Ti": 7.43, "W": 7.43}, "how_its_cells_were_made": "The learned potential PET-MAD-S 1.6 cooled 6 melts of about 102 atoms (starting temperature 3600 to 4300 K) at 80 to 95 K/ps, with its pressure corrected to DFT's, to 45% of their starting temperature, and then to 300 K in a few ps. VASP, in r²SCAN+rVV10 without spin, then relaxed each glass's atoms and volume at 0 K. Springs kept the hot anions from pairing. So fast a quench leaves more disorder than a real glass has, and the composition may really crystallise or unmix.", "cell": "Number 6 of 6. One cell's values scatter about the glass's.", "atoms_in_the_cell": {"O": 73, "Ta": 14, "Ti": 7, "W": 8}, "structure": {"method": "A learned potential's quench, last relaxed in r²SCAN+rVV10 by our DFT code.", "cubic_cell_side_angstrom": 11.294, "positions_angstrom": {"O": [[8.15, 4.5, 2.5], [3.57, 7.41, 3.94], [10.01, 3.5, 10.55], [8.79, 0.33, 0.45], [4.8, 9.04, 8.07], [7.16, 0.97, 9.79], [8.78, 7.53, 6.67], [7.62, 8.93, 10.85], [0.98, 3.35, 5.5], [5.85, 5.66, 2.82], [0.67, 5.17, 9.92], [0.05, 10.86, 3.03], [9.12, 3.63, 7.24], [3.11, 3.25, 3.54], [8.03, 1.13, 6.74], [7.5, 3.55, 9.76], [4.14, 1.1, 3.98], [1.62, 5.17, 7.47], [7.51, 2.48, 1.08], [5.54, 0.43, 7.7], [3.33, 7.22, 6.53], [2.0, 5.29, 2.36], [5.92, 7.1, 9.83], [4.83, 10.4, 5.55], [7.61, 7.56, 3.99], [7.3, 5.56, 7.79], [2.48, 3.24, 9.28], [6.94, 0.6, 4.04], [1.58, 10.02, 0.63], [5.87, 7.66, 5.82], [10.25, 5.86, 8.31], [3.48, 0.41, 9.57], [5.7, 3.04, 3.2], [7.59, 5.14, 5.08], [9.29, 1.01, 3.04], [1.28, 3.54, 0.48], [4.89, 4.99, 5.22], [5.92, 2.27, 5.8], [3.74, 8.63, 10.68], [5.66, 8.04, 1.21], [9.74, 9.3, 4.66], [6.37, 5.0, 0.26], [1.52, 10.08, 9.47], [5.0, 4.73, 9.16], [2.67, 9.32, 5.69], [2.6, 10.13, 2.99], [9.46, 1.4, 8.99], [2.37, 7.2, 8.99], [0.08, 7.8, 9.61], [5.53, 10.43, 10.58], [10.87, 4.72, 3.14], [1.48, 0.57, 4.93], [4.59, 3.44, 1.05], [2.94, 1.13, 0.96], [0.57, 2.34, 3.12], [9.63, 2.77, 4.68], [0.71, 7.56, 6.72], [10.03, 5.51, 5.5], [10.71, 5.82, 0.7], [0.95, 8.2, 3.72], [1.49, 7.52, 0.74], [3.1, 5.44, 11.07], [1.65, 5.69, 4.85], [5.65, 0.77, 1.69], [0.61, 1.29, 10.45], [8.39, 6.08, 10.27], [10.57, 0.9, 6.1], [7.7, 10.11, 2.2], [10.4, 9.04, 1.27], [0.23, 2.61, 8.02], [5.0, 2.24, 10.13], [3.39, 2.78, 6.44], [7.38, 9.98, 6.01]], "Ta": [[1.74, 3.37, 7.23], [2.99, 10.91, 4.54], [1.32, 4.07, 3.7], [1.86, 8.47, 10.39], [6.46, 0.42, 5.84], [9.3, 4.46, 4.12], [4.22, 1.83, 2.12], [10.94, 1.12, 4.15], [4.55, 3.2, 4.97], [8.76, 9.78, 0.73], [3.96, 3.91, 10.35], [7.63, 0.8, 2.23], [1.37, 5.59, 0.65], [2.04, 0.19, 10.74]], "Ti": [[0.72, 9.44, 2.26], [6.83, 5.41, 9.5], [0.59, 3.14, 10.22], [6.24, 6.18, 4.59], [8.95, 5.62, 7.0], [8.33, 2.27, 10.52], [10.02, 5.4, 10.41]], "W": [[5.62, 8.51, 10.87], [4.46, 8.65, 6.44], [9.59, 1.92, 7.31], [8.33, 8.59, 5.3], [2.13, 7.42, 4.89], [6.45, 4.25, 1.84], [5.42, 0.6, 9.48], [0.74, 6.69, 8.25]]}}, "density": {"method": "The volume that VASP's r²SCAN+rVV10 gave after the learned potential's quench.", "known_error": "It was 4% from the measured density (root mean square) in 45 oxide glasses and dense films.", "g_per_cm3": 6.35}, "thermal_conductivity": {"method": "Calculated by the harmonic theory of Allen and Feldman, in r²SCAN+rVV10 without spin, by our plane-wave PAW DFT code. That relaxed the cell's atoms again at its volume, to 0.003 eV/Å, and found its force constants by perturbation theory, at 500 eV and Γ. They were interpolated to 4×4×4 wavevectors, with the long-ranged forces of the Born charges. A mode's diffusivity sums its couplings to the others by the heat flux, and we gave that sum's delta function a Gaussian's standard deviation of 1.1 meV, which is four spacings of the lower half of the modes. The modes have Bose–Einstein statistics, and the structure is frozen at every temperature. Anharmonicity, the long free paths of sound waves, any electrons' heat and a film's interfaces are left out.", "known_error": "It usually reads low, and it failed its check on films. For about 55 bulk oxide glasses at room temperature, it gave a median 0.8 of the measured value, and 0.65 to 1.1 for eight in ten. About a quarter of those were measured as diffusivities, which we multiplied by our own heat capacities. For 19 oxide and nitride films the median was 0.8 too, but that range was 0.5 to 1.6, and it predicted the changes between one laboratory's films no better than assuming none. In–Zn and In–Ga–Zn oxides read 0.45 to 0.75, and no oxide of Hf or Zr could be checked. Other temperatures are nearly unchecked, and the cold values can be much lower still, as Si₃N₄'s was at 100 K.", "at_300_k_w_per_m_k": 0.618, "along_x_y_and_z_at_300_k_w_per_m_k": [0.669, 0.631, 0.553], "by_temperature_w_per_m_k": {"100 K": 0.314, "150 K": 0.429, "200 K": 0.511, "250 K": 0.572, "300 K": 0.618, "400 K": 0.679, "500 K": 0.715, "600 K": 0.738}}, "dielectric_response": {"method": "Perturbation theory in r²SCAN+rVV10 by our DFT code, on a shifted 2×2×2 mesh, with the ions' part from the harmonic modes at Γ. One soft mode can dominate that part in a cell.", "known_error": "These weren't themselves checked against measurements. In 356 oxide cells both constants were a median 2% above those of a method in VASP, whose static constant erred by about 25% against measured oxides. That one was 1.6 to 1.8 times too high for five of nine films with much La or Zr, and only 0.4 to 0.6 of the four highest measured constants, those of Nb₂O₅, SrTa₂O₆, LaLuO₃ and a bismuth borate.", "electronic_dielectric_constant": 4.29, "static_dielectric_constant": 19.1, "mean_born_charges_e": {"O": -2.35, "Ta": 6.15, "Ti": 5.43, "W": 5.95}}, "run_times": ["r²SCAN+rVV10 relaxation, perturbation theory with a field and Allen–Feldman sums in our DFT code (102 atoms): 608 s on 16 vCPUs (AMD EPYC)."]}